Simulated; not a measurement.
{"material": "amorphous Si₅₅B₂₉H₁₁C₅ at 2.268 g/cm³", "family": "covalent amorphous films", "design": {"base": "Si", "second": "C", "second_percent": 5, "third": "B", "third_percent": 29, "fourth": "H", "fourth_percent": 11, "packing": 98}, "nominal_atomic_percent": {"B": 29.0, "C": 5.0, "H": 11.0, "Si": 55.0}, "method": "One cell of this glass, which learned potentials quenched from the melt and DFT then relaxed. One cell's values scatter about the glass's. Springs hindered gas molecules from forming while it was hot, and where there is Si they also hinder any O from bonding to C or H. The density is an input. So fast a quench leaves far more dangling bonds than a real film has, and the composition may really crystallise or unmix. VASP then calculated the cells in r²SCAN+rVV10 at one k-point, without spin. A learned potential proposes how the ions follow a strain or a field, and directions in which it slides are pinned. That can leave one cell's modulus a fifth too high. The moduli are Voigt's averages, an upper bound. Neighbours are counted within 0.4 Å of the sum of their covalent radii but not across four-membered rings, and their means are over the atoms other than hydrogen. The mean bond length averages each kind of bond's median, and leaves out bonds to hydrogen. The formation energy is from the elements' crystals and molecules, with no correction. The electrons' responses are plain r²SCAN's. The spectrum is of independent electrons on a finer mesh, with the empty bands raised by HSE06's shift. The index is at 633 nm, from ε∞ in a finite field, with that spectrum's dispersion.", "check_against_measurements": {"summary": "Against measurements on deposited films, at their measured densities, this method's mean error, and its root-mean-square error in a change, were: Young's modulus 15% high and 31% (9 cases, and 4 with no value); index 31% high and 76% (10 cases, and 7 with no value); dielectric constant κ 4% low and 23% (13 cases, and 1 with no value). Over amorphous materials of all sorts, they were 1% high and 2% for 50 bond lengths, and 1% high and 13% for 53 coordination numbers. The index did no better than predicting no change. No formation energy or thermal conductivity was compared.", "properties": {"Young's modulus": {"bar": "missed, with an error in a change of 31%, against a bar of 22% and 143% for predicting no change", "least_change_taken_as_resolved": "37%"}, "dielectric constant κ": {"bar": "missed, with an error in a change of 23%, against a bar of 15% and 40% for predicting no change", "least_change_taken_as_resolved": "27%"}, "mean bond length": {"bar": "missed, with an error in a change of 2.7% among films, against a bar of 2% and 22% for predicting no change", "least_change_taken_as_resolved": "4%"}, "mean coordination number": {"bar": "missed, with an error in a change of 13% (15% among films), against a bar of 10% and 69% for predicting no change", "least_change_taken_as_resolved": "17%"}}, "failed": {"refractive index": "an error in a change of 76%, against a bar of 3.5% and 18% for predicting no change"}}, "atoms_in_the_cell": {"B": 32, "C": 6, "H": 12, "Si": 61}, "density_g_per_cm3": 2.268, "youngs_modulus_gpa": 135.683, "mean_coordination": 4.434, "mean_bond_length_angstrom": 2.105, "formation_energy_ev_per_atom": 0.278, "pressure_gpa": -1.305, "bulk_modulus_gpa": 81.453, "shear_modulus_gpa": 55.5, "hse06_gap_between_levels_at_gamma_ev": 0.268, "failures": ["It gave no response to a field. Its gap in r²SCAN is under 0.25 eV, which is too narrow for a finite field."], "structure_from_the_learned_potential": {"cubic_cell_side_angstrom": 11.621, "positions_angstrom": {"B": [[6.964, 10.012, 4.745], [3.016, 4.041, 9.272], [9.188, 7.072, 10.277], [9.55, 5.85, 6.974], [2.26, 10.726, 5.531], [4.016, 3.631, 0.826], [1.835, 1.972, 0.059], [0.033, 2.052, 3.415], [3.443, 2.019, 0.643], [10.069, 7.409, 6.453], [2.894, 4.795, 0.563], [10.786, 1.98, 1.833], [1.923, 6.116, 0.105], [8.526, 5.697, 11.039], [4.556, 0.454, 4.921], [9.662, 7.954, 4.814], [5.406, 0.447, 3.454], [7.619, 1.304, 5.147], [4.823, 2.7, 11.258], [9.426, 4.802, 0.458], [7.099, 1.001, 3.464], [11.23, 5.899, 6.506], [9.933, 6.406, 0.121], [5.944, 1.775, 4.529], [5.293, 10.508, 4.376], [2.306, 3.228, 1.235], [11.42, 0.502, 2.762], [8.043, 11.404, 4.291], [6.679, 10.88, 3.347], [2.379, 7.465, 8.408], [2.661, 0.963, 8.491], [3.94, 4.024, 10.703]], "C": [[1.373, 10.654, 6.755], [10.624, 8.581, 7.433], [1.52, 8.176, 5.452], [2.21, 9.359, 4.699], [3.011, 0.468, 5.17], [1.953, 8.931, 8.754]], "H": [[1.49, 9.705, 3.935], [9.88, 9.069, 4.407], [4.765, 0.67, 2.493], [5.142, 11.103, 5.607], [3.719, 3.963, 8.298], [3.749, 1.054, 1.239], [3.295, 7.269, 7.645], [2.484, 0.938, 4.325], [9.161, 11.163, 3.993], [1.43, 0.88, 0.358], [2.259, 7.398, 5.68], [10.659, 11.48, 3.425]], "Si": [[6.052, 4.49, 6.615], [9.807, 7.816, 1.546], [0.047, 7.064, 4.837], [7.705, 1.043, 9.566], [7.838, 10.953, 6.283], [8.889, 2.931, 8.643], [6.346, 6.029, 8.376], [5.944, 3.7, 3.73], [9.848, 10.335, 7.31], [6.177, 1.173, 11.385], [5.523, 2.052, 6.531], [7.353, 1.949, 1.661], [0.848, 8.923, 7.087], [0.04, 5.433, 0.635], [5.753, 9.014, 10.132], [1.521, 3.348, 3.143], [11.164, 2.143, 5.418], [0.67, 6.281, 8.231], [6.447, 8.006, 7.16], [6.723, 5.852, 0.379], [5.155, 10.568, 0.176], [9.208, 10.826, 9.494], [11.591, 0.261, 6.861], [8.849, 9.847, 0.864], [3.174, 9.902, 1.423], [5.931, 3.856, 1.372], [3.144, 1.752, 6.574], [8.247, 4.559, 3.601], [8.952, 2.432, 6.194], [2.587, 3.77, 5.252], [9.241, 3.287, 1.806], [4.544, 7.006, 3.395], [5.134, 9.837, 7.998], [8.173, 8.903, 10.365], [2.993, 2.113, 10.054], [2.745, 10.565, 8.127], [5.244, 6.678, 10.348], [0.776, 9.025, 10.213], [0.642, 1.059, 8.947], [0.569, 4.109, 6.416], [8.582, 5.433, 8.805], [2.767, 6.236, 2.034], [11.349, 11.132, 10.453], [6.708, 9.763, 1.721], [7.687, 8.286, 5.253], [10.738, 7.71, 9.188], [1.064, 4.094, 8.729], [0.135, 3.032, 0.381], [0.69, 5.631, 2.971], [8.58, 6.872, 3.348], [8.352, 4.652, 5.922], [6.374, 0.261, 7.813], [10.46, 0.072, 0.924], [4.515, 5.129, 4.917], [0.925, 10.69, 1.927], [1.799, 8.126, 0.554], [0.256, 8.465, 2.276], [3.023, 5.935, 10.067], [3.824, 9.225, 3.715], [11.016, 2.871, 9.732], [6.568, 7.425, 2.199]]}}, "structure_relaxed_by_dft": {"cubic_cell_side_angstrom": 11.621, "positions_angstrom": {"B": [[6.992, 10.006, 4.734], [3.002, 4.003, 9.321], [9.173, 7.081, 10.229], [9.544, 5.895, 6.995], [2.259, 10.69, 5.488], [4.026, 3.6, 0.963], [1.82, 1.972, 0.123], [11.506, 2.149, 3.43], [3.447, 1.998, 0.686], [10.02, 7.435, 6.489], [2.956, 4.798, 0.566], [10.834, 2.036, 1.816], [1.86, 6.078, 0.137], [8.517, 5.696, 11.03], [4.51, 0.421, 4.838], [9.669, 7.971, 4.801], [5.444, 0.469, 3.421], [7.562, 1.314, 5.234], [4.88, 2.723, 11.339], [9.496, 4.806, 0.408], [7.136, 1.016, 3.481], [11.223, 5.857, 6.485], [9.905, 6.425, 0.109], [5.939, 1.803, 4.491], [5.315, 10.507, 4.359], [2.36, 3.214, 1.3], [11.337, 0.571, 2.696], [8.054, 11.426, 4.347], [6.727, 10.899, 3.35], [2.365, 7.53, 8.38], [2.706, 0.956, 8.511], [3.962, 4.001, 10.754]], "C": [[1.399, 10.625, 6.734], [10.633, 8.598, 7.447], [1.537, 8.149, 5.44], [2.235, 9.326, 4.69], [2.98, 0.436, 5.106], [1.959, 8.96, 8.799]], "H": [[1.53, 9.655, 3.898], [9.864, 9.081, 4.351], [4.822, 0.702, 2.444], [5.088, 11.057, 5.564], [3.721, 3.86, 8.359], [3.722, 0.978, 1.208], [3.336, 7.314, 7.689], [2.419, 0.918, 4.292], [9.199, 11.21, 4.128], [1.441, 0.859, 0.429], [2.244, 7.33, 5.644], [10.598, 11.506, 3.346]], "Si": [[6.046, 4.497, 6.599], [9.804, 7.804, 1.555], [0.02, 7.066, 4.864], [7.716, 1.044, 9.56], [7.843, 10.912, 6.329], [8.859, 2.959, 8.657], [6.304, 6.038, 8.351], [5.904, 3.705, 3.674], [9.879, 10.354, 7.307], [6.219, 1.157, 11.396], [5.559, 2.065, 6.513], [7.478, 1.894, 1.671], [0.856, 8.892, 7.078], [0.002, 5.376, 0.683], [5.727, 9.046, 10.136], [1.457, 3.407, 3.13], [11.16, 2.123, 5.461], [0.667, 6.287, 8.277], [6.378, 8.032, 7.147], [6.707, 5.874, 0.338], [5.164, 10.583, 0.206], [9.21, 10.825, 9.477], [0.005, 0.243, 6.853], [8.825, 9.776, 0.817], [3.206, 9.903, 1.451], [6.015, 3.816, 1.311], [3.157, 1.718, 6.549], [8.211, 4.592, 3.605], [8.943, 2.426, 6.259], [2.582, 3.729, 5.245], [9.291, 3.382, 1.84], [4.569, 7.002, 3.386], [5.08, 9.877, 8.003], [8.132, 8.906, 10.289], [2.956, 2.106, 10.092], [2.737, 10.571, 8.139], [5.212, 6.714, 10.32], [0.748, 9.004, 10.228], [0.638, 1.032, 8.924], [0.583, 4.084, 6.402], [8.569, 5.473, 8.774], [2.778, 6.233, 2.039], [11.358, 11.117, 10.433], [6.718, 9.746, 1.73], [7.745, 8.305, 5.315], [10.739, 7.702, 9.195], [1.058, 4.117, 8.727], [0.106, 3.008, 0.26], [0.683, 5.661, 2.979], [8.578, 6.884, 3.331], [8.375, 4.639, 5.915], [6.362, 0.258, 7.827], [10.483, 11.572, 0.921], [4.505, 5.115, 4.889], [0.986, 10.808, 1.957], [1.827, 8.138, 0.578], [0.224, 8.645, 2.18], [3.005, 5.88, 10.126], [3.853, 9.215, 3.716], [10.997, 2.839, 9.662], [6.57, 7.408, 2.184]]}}, "run_times": ["melt and quenches on learned NEPs in LAMMPS, and an anneal on PET-MAD-S 1.6, 6 runs (105 to 111 atoms): 3,673 to 6,217 s each on 4 vCPUs (AMD EPYC, Intel Xeon).", "r²SCAN+rVV10 relaxation in VASP, 6 runs (105 to 111 atoms): 377 to 808 s each on 16 vCPUs (AMD EPYC, Intel Xeon).", "r²SCAN response to a field in VASP, with no result, 2 runs: 36 to 56 s each on 16 vCPUs (Intel Xeon).", "r²SCAN+rVV10 elastic constants in VASP, 6 runs (105 to 111 atoms): 533 to 1,188 s each on 16 vCPUs (AMD EPYC).", "HSE06 levels in VASP, 4 runs (109 to 111 atoms): 69 to 164 s each on 16 vCPUs (AMD EPYC).", "r²SCAN optical spectrum in VASP, 4 runs (109 to 111 atoms): 200 to 512 s each on 16 vCPUs (AMD EPYC, Intel Xeon).", "r²SCAN response to a field in VASP, 2 runs (109 to 111 atoms): 891 to 1,443 s each on 16 vCPUs (AMD EPYC, Intel Xeon).", "r²SCAN+rVV10 force constants in VASP, 2 runs (109 to 111 atoms): 381 to 618 s each on 16 vCPUs (AMD EPYC)."]}